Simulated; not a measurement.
{"formula": "Cs2Ba3(P2O7)2", "space_group": "P2_12_12_1", "property": "the band gap in LAK, TASK, mTASK or HLE17, semilocal stand-ins for a hybrid", "method": {"name": "a meta-GGA made for gaps, starting from the crystal as relaxed in r²SCAN", "program": "VASP 6.6.1", "settings": {"functional": "LAK"}, "run_in": "LAK", "in_general": "Each meta-GGA is self-consistent on the ground state's structure and magnetic order, without spin–orbit coupling. Against measured gaps, our mean signed errors for s–p semiconductors and for insulators over 4.5 eV were: TASK +0.1 and −0.5 eV, mTASK +0.4 and +0.5, LAK −0.2 and −2.4, HLE17 −0.3 and −1.7, and r²SCAN −0.6 and −2.5. All were low for oxides with empty d shells, and TASK averaged −0.7 in oxides and fluorides. VASP gives the levels, and our own scripts find the band edges. Any check in GPAW calls Libxc through a wrapper of our own for LAK and HLE17, and makes some of its PAW files afresh."}, "values": {"band_gap_in_LAK_in_eV": 5.33, "excess_of_the_least_direct_gap_over_the_band_gap_in_LAK_in_eV": 0}, "structure": {"cell": {"a": 9.017, "b": 9.641, "c": 18.807}, "sites": [["Cs", "4a", 0.0825, 0.1936, 0.127], ["Cs", "4a", 0.2288, 0.6663, 0.8285], ["Ba", "4a", 0.0644, 0.0309, 0.508], ["Ba", "4a", 0.0842, 0.1464, 0.8854], ["Ba", "4a", 0.2501, 0.6671, 0.1631], ["P", "4a", 0.0197, 0.8731, 0.0109], ["P", "4a", 0.1058, 0.9564, 0.714], ["P", "4a", 0.1195, 0.9558, 0.2951], ["P", "4a", 0.2153, 0.5902, 0.4936], ["O", "4a", 0.0034, 0.4832, 0.7254], ["O", "4a", 0.0318, 0.3076, 0.5585], ["O", "4a", 0.0361, 0.4877, 0.2299], ["O", "4a", 0.0463, 0.7649, 0.0681], ["O", "4a", 0.0886, 0.8145, 0.6809], ["O", "4a", 0.1139, 0.0735, 0.6598], ["O", "4a", 0.1162, 0.7156, 0.5045], ["O", "4a", 0.1173, 0.4655, 0.458], ["O", "4a", 0.1475, 0.9936, 0.3728], ["O", "4a", 0.1451, 0.9767, 0.0012], ["O", "4a", 0.1661, 0.3898, 0.9369], ["O", "4a", 0.1761, 0.8095, 0.2803], ["O", "4a", 0.2202, 0.4657, 0.0626], ["O", "4a", 0.2284, 0.0584, 0.2499]], "relaxed_in": "r²SCAN", "starting_structure": "a measured one from the Crystallography Open Database"}, "notes_on_the_results": {"notes": ["Band gap in LAK, by VASP, on the structure that r²SCAN gave: 5.33 eV, direct, at Γ.", "Band gap in r²SCAN itself, by our DFT code in the ground state: 5.53 eV, direct, at Γ."]}, "run_times": {"this_calculation": ["VASP, LAK ground state and band-edge search (92 atoms, 8 k-points): 4.0 h on 16 vCPUs (AMD EPYC)."]}}